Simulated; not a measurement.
{"formula": "CsTlPuSe3", "space_group": "P2_1/m", "property": "effective masses", "method": {"name": "r²SCAN+rVV10 without spin–orbit coupling or phonons, as the bare bands' conductivity masses, averaged over each edge's carriers at 300 K", "program": "The DFT code and BoltzTraP2 26.3.1"}, "notes": ["A carrier's mass is the harmonic mean over directions.", "The distance to the next band is the least at one k-point, among the states within 0.1 eV of the edge.", "The moments are held in their order, which a real crystal may have lost at 300 K. Another order, even of nearly the same energy, can halve or double a heavy mass.", "Values are capped at 50 mₑ. A heavier mass is only rough, and the interpolation's noise can make it far too light.", "In reality an actinide's 5f bands are much changed by spin–orbit coupling and by correlation, which are left out, so the figures for any edge that is made of them are only a rough guide.", "The remaining notes are on the crystal's structure and ground state.", "A partly filled 5f shell has several states in r²SCAN, and a calculation can end in one that is up to 0.1 eV per atom above the lowest, with another gap and another ranking of the magnetic orders.", "r²SCAN puts the filled 5f levels of plutonium too high and the empty ones too low, so the real gap may be much wider than r²SCAN's. The ground state leaves out spin–orbit coupling, which may narrow or close its gap.", "r²SCAN+rVV10 can choose the wrong magnetic order, or give one to a crystal that really has none."], "caution": "Some of these results are doubtful; see the notes after them.", "values": {"electron_mass_mₑ": 24, "electron_masses_by_direction_mₑ": {"along b": 9.5, "along a": "over 50", "normal to the ab plane": "over 50"}, "electron_density_of_states_mass_mₑ": 13, "effective_density_of_conduction_states_at_300_K_per_cm3": 1.1e+21, "distance_to_the_next_conduction_band_of_its_spin_eV": 0.0, "hole_mass_mₑ": 3.9, "hole_masses_by_direction_mₑ": {"along b": 2.4, "at 13° from the normal to the bc plane": 4.7, "at 13° from c": 7.0}, "hole_density_of_states_mass_mₑ": 2.4, "effective_density_of_valence_states_at_300_K_per_cm3": 9.3e+19, "distance_to_the_next_valence_band_of_its_spin_eV": 0.05}, "structure": {"cell": {"a": 8.907, "b": 4.319, "c": 10.327, "beta": 96.81}, "sites": [["Cs", "2e", 0.089, 0.25, 0.1851], ["Tl", "2e", 0.7484, 0.25, 0.5075], ["Pu", "2e", 0.4142, 0.25, 0.8286], ["Se", "2e", 0.15, 0.25, 0.6681], ["Se", "2e", 0.4766, 0.25, 0.3098], ["Se", "2e", 0.6871, 0.25, 0.014]], "relaxed_in": "r²SCAN+rVV10", "starting_structure": "a calculated one from the Alexandria database"}, "ground_state": {"method": "r²SCAN+rVV10", "program": "dft", "energy_above_hull_meV_per_atom": 26, "magnetic_order": "antiferromagnetic"}, "notes_on_the_results": {"notes": ["Electrons: 9.52 mₑ along b, 54 along a and 1700 normal to the ab plane, with a harmonic mean of 24.2. Their density-of-states mass, with all bands and valleys, is 12.8 mₑ. Two bands of one spin meet at the edge, to within 5 meV.", "The gap of these bands, 0.37 eV, is well under HSE06's, 0.89, so their edges may be other states than the real ones, or have other shapes.", "The magnetic cell is twice as large as the crystal's primitive cell. That folds the bands, so the next band can be the same one, brought from another wavevector.", "The remaining notes are on the crystal's structure and ground state.", "The ground state's moments on plutonium are the spins alone, without the orbital moments that spin–orbit coupling brings. The real moments on plutonium, and their order, may be quite different, or they may vanish."], "on_the_method": {"known_error": "We have no test on magnets or on bands as narrow as its electrons' and holes', whose masses depend strongly on the functional, and whose real carriers often hop as small polarons."}}, "run_times": {"this_property": ["r²SCAN+rVV10 single point with band energies, 6 runs (24 atoms, 50 k-points, spin-polarised): from 1.8 min (bands at 1 k-point) to 16 min (bands at 320 k-points) on 16 vCPUs (Intel Xeon), summing to 48 min.", "BoltzTraP2, band interpolation and Boltzmann transport (24 atoms, 26 bands, 220 irreducible k-points): 8 s on 4 vCPUs (AMD EPYC).", "Together these used 13 vCPU-hours."]}}